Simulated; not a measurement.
{"formula": "Y2MgRhO6", "space_group": "R3", "property": "magnetic ground state among collinear orders", "method": {"name": "r²SCAN", "program": "dft", "known_error": "On insulators without a U in our tests, it told rightly whether a magnet has a net moment or is an antiferromagnet in 124 of 135, missed measured ordered moments by 0.4 μB on average, and gave an order to 9 of 22 that really have none. Its competing phases and elements may have used any of our builds. Put on one zero, their energies agreed within 0.13 meV per atom in nine of ten, but about one magnetic run in fifty ended in another state."}, "notes": ["The moments are spins alone, and a site's is that within a sphere whose radius is about 0.4 of its atom's shortest bond. That holds only a third to three quarters of a 4d or 5d ion's spin.", "A label such as O1 counts that element's sites, in the structure's order."], "caution": "Some of these results are doubtful; see the notes after them.", "values": {"magnetic_order": "antiferromagnetic", "kind_of_order_is_decided_in_this_method": true, "net_moment_μB_per_formula_unit": 0.0, "site_moments_μB": {"Rh": [0.53, -0.53], "O1": [0.08, -0.08, 0.0], "O2": [0.05, -0.05, 0.0]}, "list_of_orders": [{"order": "parallel spins", "energy_meV_per_magnetic_atom": 0}, {"order": "the ground state's order (spins opposed in 2/3 of the Rh–Rh pairs at 5.47 Å and 1/3 at 5.51 Å)", "energy_meV_per_magnetic_atom": 3.9}, {"order": "spins opposed in 1/3 of the Rh–Rh pairs at 5.47 Å and 2/3 at 5.51 Å", "energy_meV_per_magnetic_atom": 7.2}, {"order": "spins opposed in none of the Rh–Rh pairs at 5.47 Å and all at 5.51 Å", "energy_meV_per_magnetic_atom": 8.8}]}, "structure": {"cell": {"a": 5.472, "c": 13.603}, "sites": [["Y", "3a", 0, 0, 0], ["Y", "3a", 0, 0, 0.4973], ["Mg", "3a", 0, 0, 0.2258], ["Rh", "3a", 0, 0, 0.7194], ["O", "9b", 0.0691, 0.3427, 0.7951], ["O", "9b", 0.0729, 0.7189, 0.2966]], "relaxed_in": "r²SCAN", "starting_structure": "a calculated one from the Alexandria database"}, "ground_state": {"method": "r²SCAN", "program": "dft", "energy_above_hull_meV_per_atom": 84}, "notes_on_the_results": {"notes": ["By their coarse meshes of k-points, the list's energies can be several meV off.", "Another structure of this formula, one built by analogy with a form of La₂MgRhO₆, in space group P2_1/c, lies 63 meV per atom below the crystal.", "Spins are opposed in 2/3 of the Rh–Rh pairs at 5.47 Å and in 1/3 at 5.53 Å. The spins form alternating (101) layers, 4.5 Å apart.", "This is the lowest state found from eight collinear starts. The list's distances and energies, per Rh, are from rougher runs with fewer k-points, on the structure to which parallel spins first relaxed. With the two compared states relaxed and with the full k-points, this state lies 2.9 meV per Rh below parallel spins. The list leaves out further states, from +24 up.", "Parallel spins gain 18.7 meV per Rh on leaving the crystal's symmetry, under which the electrons share a degenerate level's orbitals equally. That comes from filling some of those orbitals rather than others, together with the distortion, and mostly from the filling if the atoms hardly move. The comparison of the orders allows for it.", "In its magnetic order, a distortion strains the crystal by up to 1.2% and shifts atoms by up to 0.03 Å, which is averaged out in the structure that is given. Before that averaging, Rh has 6 O at 1.98 to 2.05 Å.", "Without a U, the gap in r²SCAN of a compound with moments on an open d shell can be several times too narrow.", "The ground state leaves out spin–orbit coupling, which is strong on Rh, and can change or remove the moments, and with them the order and any gap."]}}